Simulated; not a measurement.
{"formula": "Ba2CuAu6Ge", "space_group": "R-3m", "property": "orbital make-up of the electronic states", "method": {"name": "r²SCAN, with Löwdin's projections of the states", "program": "our DFT code", "known_error": "In our tests on 61 crystals, our DFT code and VASP agreed within 0.05 eV on a centre and 1 point on a share nine times in ten, but another choice of orbitals often changes a share by 10 to 60% of itself, and typically moves a centre by 0.1 eV, or by 0.3 for an early metal's d and 0.7 for a metal's p."}, "notes": ["Our DFT code projects the states on free atoms' orbitals, made orthogonal by Löwdin's method, and our own script averages over energy, so counts and shares are approximate.", "A shell's centre is the mean energy of the middle 80% of its filled states, over all its element's atoms, and its marks are the means around their 10% and 90% points. Its count includes its share of the bonds, so a formally empty shell has one too.", "Energies are from the Fermi level, and states are counted down to −12 eV, or −17 for Ba 5p, Ge 4s and Ge 4p. A shell may have gaps between its marks, so its centre is a mean and needn't be a level. Weight in a distant band can pull a mark far out, and the centre too.", "Densities of states are of both spins, and are converged to about 5%, except beside narrow peaks and in dips. Those at the Fermi level are averaged over about 0.1 eV, so beside a steep edge they take in its tail.", "The empty d shell of Ba is projected on for the shares, and not for the counts.", "The d shell of Ba is wide enough to take in part of the neighbours' states, so its weight at the Fermi level can be too high.", "These states are calculated without spin–orbit coupling, which would split Au 5d and Ba 5p."], "caution": "Some of these results are doubtful; see the notes after them.", "values": {"filled_shells": {"Ba 5p": {"electrons_per_atom": 6.0, "centre_eV": -14.27, "lower_mark_eV": -14.4, "upper_mark_eV": -14.1}, "Cu 3d": {"electrons_per_atom": 9.8, "centre_eV": -2.85, "lower_mark_eV": -4.9, "upper_mark_eV": -2.2}, "Au 5d": {"electrons_per_atom": 9.8, "centre_eV": -4.69, "lower_mark_eV": -6.0, "upper_mark_eV": -3.3}, "Ge 4s": {"electrons_per_atom": 1.6, "centre_eV": -9.53, "lower_mark_eV": -10.9, "upper_mark_eV": -2.6}, "Ge 4p": {"electrons_per_atom": 3.4, "centre_eV": -4.02, "lower_mark_eV": -7.2, "upper_mark_eV": -1.0}}, "states_at_the_fermi_level_per_eV_per_atom": 0.42, "mean_states_per_eV_per_atom_in_ranges_from_the_fermi_level": {"−1.5 to 0 eV": 0.27, "−0.3 to 0 eV": 0.36, "0 to 0.3 eV": 0.44, "0 to 1.5 eV": 0.47}, "shares_at_the_fermi_level_percent": {"Ba 5d": 27, "Au 5d": 11, "Ge 4p": 9, "Cu 3d": 3, "Ge 4s": 3, "the rest": 46}, "states_at_the_fermi_level_per_eV_per_atom_of_its_element": {"Ba 5d": 0.57, "Cu 3d": 0.14, "Au 5d": 0.077, "Ge 4s": 0.13, "Ge 4p": 0.38}}, "structure": {"cell": {"a": 6.842, "c": 17.838}, "sites": [["Ba", "6c", 0, 0, 0.2815], ["Cu", "3a", 0, 0, 0], ["Au", "18h", 0.1402, 0.8598, 0.1068], ["Ge", "3b", 0, 0, 0.5]], "relaxed_in": "r²SCAN", "starting_structure": "a calculated one from the Alexandria database"}, "ground_state": {"method": "r²SCAN", "program": "our DFT code", "energy_above_hull_meV_per_atom": 66, "magnetic_order": "none"}, "notes_on_the_results": {"notes": ["Within 1.5 eV of the Fermi level the density of states, per eV and atom and averaged over about 0.1 eV, is highest (0.62) at +1.05 eV. Within 1.5 eV of the Fermi level it is lowest (0.13) at −1.00 eV.", "The rest of the states lies in shells that aren't named, such as most elements' outer s, or in no orbital, as between the atoms. At the Fermi level it is so large that the named shells are a poor description. Most metals' empty p shells aren't projected on, so their neighbours' counts and shares take in part of that weight.", "The remaining notes are on the crystal's structure and ground state.", "The crystal's relaxation began in space group C2/m with 10 atoms in the primitive cell, and ended within 0.03 Å of the higher symmetry of space group R-3m."]}, "run_times": {"this_property": ["Our DFT code, r²SCAN single point with density of states, 2 runs (10 atoms, 294 k-points, 1,859-point k-mesh for the density of states): 1.8 min each on 16 vCPUs (Intel Xeon).", "Of these, the runs added for the analysis of the shells (methods run: r²SCAN) used 29 vCPU-minutes.", "Of these, the runs added for the analysis of the Fermi level (methods run: r²SCAN) used 29 vCPU-minutes.", "A calculation may also rest on runs that weren't added for it."]}}